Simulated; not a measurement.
{"formula": "BaMnH9", "space_group": "P6_3/mmc", "property": "lattice thermal conductivity", "of": {"temperature_K": 600}, "method": {"name": "the phonons' Boltzmann equation with three-phonon, four-phonon and isotope scattering, and wave-like tunnelling between branches, on forces from r²SCAN", "program": "The DFT code, phono3py 4.13 and FourPhonon 1.3, with our own scripts for the force constants", "known_error": "In our tests near 300 K, some in PBEsol, crystals that were too anharmonic for this method or had imaginary modes came out at 0.3 to 4 times the measured value."}, "notes": ["The crystal is taken as perfectly ordered, and any mixing of its elements on one kind of site, as in a solid solution, would usually lower the conductivity, and greatly if their masses differ widely.", "Wavevectors q are in the reciprocal axes of the conventional cell.", "The remaining notes are on the crystal's structure and ground state.", "The gap in r²SCAN is typically 20 to 30% too narrow, by our tests."], "caution": "Some of these results are doubtful; see the notes after them.", "structure": {"cell": {"a": 5.026, "c": 9.345}, "sites": [["Ba", "2a", 0, 0, 0], ["Mn", "2c", "1/3", "2/3", 0.25], ["H", "6h", 0.1605, 0.321, 0.25], ["H", "12k", 0.4614, 0.9228, 0.1362]], "relaxed_in": "r²SCAN", "starting_structure": "a guess, made by putting other elements into another crystal's structure, and relaxing or resizing it with learned potentials"}, "values": {"conductivity_W_per_m_K": null}, "ground_state": {"method": "r²SCAN", "program": "dft", "energy_above_hull_meV_per_atom": 25, "magnetic_order": "none"}, "notes_on_the_results": {"notes": ["The conductivity isn't settled, since at 600 K the calculated widths of its phonons are on average 54.9% of their frequencies, counting none as over 100%, and we trust this perturbation theory only up to 8%. Without four-phonon scattering, whose calculated rates are unsure once they are so high, the mean width would be 31.8%. The fitted force constants give no imaginary phonon.", "The solution itself came to 1.45 W/(m K), as a mean over directions. That and the figures below may be far off, and count as no values. In our tests, crystals that were too anharmonic mostly came out at 0.4 to 0.9 times their measured conductivities, but CuI at 4 times. The force constants were fitted to the forces in 48 randomly displaced supercells, with Born charges found by perturbation theory with r²SCAN.", "By direction, the solution came to 1.54 W/(m K) in the plane of a and b, and 1.29 along c.", "The heat capacity is 2.93 MJ/(m³ K). In displacements as large as classical thermal motion's, the cubic forces are 25% of the harmonic ones. The strongest bonds set that figure, which says little of a loosely held atom. Over all the modes, most of which carry little heat, the phonons' widths are on average 54.9% of their frequencies, and would be 31.8% without four-phonon scattering. Four-phonon collisions make 34% of the scattering of those that carry the heat.", "Half of the heat is carried by phonons below 45 cm⁻¹, and nine tenths below 127, in a spectrum that reaches 2089 and whose widest gap runs from 1076 to 1885. Half is carried by free paths of over 2.0 nm, in modes that hold 0.26% of the heat capacity. Half is carried by phonons that are faster than 2.5 km/s, and half by those that live longer than 0.55 ps. These medians follow whichever modes still carry the heat, so more scattering can raise them.", "By frequency, in steps of 20 cm⁻¹ from zero, the shares of the heat are 9, 40, 20, 10, 5, 3, 6 and 2%, with 5% above 160. By branch, counted from the lowest at each wavevector, the first 6 carry 10, 20, 39, 5, 7 and 4%, and the other 60 together 15%.", "These are the 8 modes with the largest shares of the heat on this mesh of 245 wavevectors, each with its number of equivalent wavevectors, its frequency, speed and lifetime, and their joint share: branch 3 at q = (0, 0, 1/5), ×2, 35 cm⁻¹, 4.8 km/s, 5.7 ps, 23.1%; branch 3 at q = (1/7, 0, 1/5), ×12, 54 cm⁻¹, 3.8 km/s, 0.52 ps, 10.2%; branch 2 at q = (1/7, 0, 0), ×6, 29 cm⁻¹, 2.5 km/s, 1.1 ps, 6.0%; branch 2 at q = (0, 0, 1/5), ×2, 19 cm⁻¹, 2.6 km/s, 3.9 ps, 4.7%; branch 1 at q = (0, 0, 1/5), ×2, 19 cm⁻¹, 2.6 km/s, 3.9 ps, 4.7%; branch 1 at q = (0, 0, 2/5), ×2, 37 cm⁻¹, 2.2 km/s, 4.3 ps, 3.6%; branch 2 at q = (0, 0, 2/5), ×2, 37 cm⁻¹, 2.2 km/s, 4.3 ps, 3.6%; branch 2 at q = (1/7, 1/7, 0), ×6, 47 cm⁻¹, 2.0 km/s, 1.0 ps, 2.2%. The modes nearest Γ also stand for the longer waves that the mesh misses, so their shares, and those of the lowest frequencies, depend on the mesh. The four-phonon rates are sampled at random, so the lifetime and share of a mode that is scattered mostly that way can be far off.", "It would be 10% higher without four-phonon scattering, the same with one isotope of each element, and the same by relaxation times. Tunnelling between modes gives 92% of it, or 1.3 W/(m K), which is left out of the shares of the heat above. In grains of 100 nm, whose walls scatter every phonon, it is 1.44 W/(m K), or 99% as much. That includes 1.3 W/(m K) of tunnelling, which was calculated again with the walls' scattering added to the modes' widths. Of the heat in those grains, tunnelling aside, half is carried below 51 cm⁻¹ and nine tenths below 129, and the lowest three branches carry 67%. With tunnelling, the conductivity within such a grain is 1.53 W/(m K) along a, 1.53 along b and 1.26 along c. Tunnelling isn't calculated again for the mean values without four-phonon scattering and with one isotope of each element, but is held at 1.3 W/(m K).", "By the fitted force constants, the lowest optical mode at Γ is 63 cm⁻¹, moving the atoms mostly perpendicular to c, with 100% of its kinetic energy on Ba; and the lowest mode of the waves that double the cell, at M, is 17 cm⁻¹, moving the atoms mostly perpendicular to c, with 79% of its kinetic energy on Ba and 13% on Mn. Under 40 cm⁻¹ the fit can be off by tens of cm⁻¹, and can hide a weak instability. A mode can be low because its atoms are heavy, so these shares needn't show which atom is held most loosely.", "At 600 K its phonons are strongly damped. Heat then also shifts their frequencies, which is left out, and can change the value by a third or more. Hydrogen's zero-point motion is large, and its effect on the force constants is left out. In our test, r²SCAN gave LiH 1.5 times its measured conductivity, and NaH 3 times a pressed pellet's.", "In its harmonic spectrum, by frozen waves, a mode at Γ or on the zone's boundary is too soft, beside the calculation's noise, to be sure of its frequency or that it's real."]}, "run_times": {"this_property": ["Drawing of randomly displaced supercells: 2 s on 4 vCPUs (Intel Xeon).", "r²SCAN single point, 52 runs: from 4 s (66 atoms, 2×2×2 k-mesh) to 34 s (110 atoms, 18 k-points) on 16 vCPUs, summing to 10 min.", "r²SCAN DFPT permittivity and Born charges with their ground state (22 atoms, 75 k-points, further k-points of its own for the field's response): 11 s on 16 vCPUs (Intel Xeon).", "phono3py and FourPhonon, phonon Boltzmann transport with three-phonon scattering and randomly sampled four-phonon processes, after a fit of force constants to given forces (22 atoms, 245 three-phonon q-points): 3.6 min on 16 vCPUs (AMD EPYC).", "Together these used 3.8 vCPU-hours."]}}